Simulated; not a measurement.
{"formula": "Sc6AsS4", "space_group": "Cmcm", "property": "electric field gradients and quadrupole couplings", "method": {"name": "r²SCAN", "program": "dft", "known_error": "In our tests on 74 crystals, 83 quadrupole couplings of various elements lay typically 10% from the measured ones, and within 25% four times in five, though small ones can be far off."}, "notes": ["The gradients are for atoms at rest. Vzz is the tensor's principal value of largest size. A coupling is the size of eQVzz/h, for the isotope's tabulated quadrupole moment Q (Stone, IAEA, INDC(NDS)-0833, 2021). A site's number counts its element's sites in the structure's order."], "structure": {"cell": {"a": 3.679, "b": 12.037, "c": 18.433}, "sites": [["Sc", "4a", 0, 0, 0], ["Sc", "4c", 0, 0.1661, 0.25], ["Sc", "8f", 0, 0.2726, 0.5921], ["Sc", "8f", 0, 0.4494, 0.1648], ["As", "4c", 0, 0.8287, 0.25], ["S", "8f", 0, 0.0862, 0.1258], ["S", "8f", 0, 0.3595, 0.0398]], "relaxed_in": "r²SCAN", "starting_structure": "a calculated one from the Alexandria database"}, "values": {"sites": {"Sc1": {"Vzz_1e21_V_per_m2": -1.47, "asymmetry": 0.02, "isotope": "45Sc", "quadrupole_coupling_size_MHz": 7.83, "highest_NQR_line_MHz": 1.68}, "Sc2": {"Vzz_1e21_V_per_m2": 0.72, "asymmetry": 0.58, "isotope": "45Sc", "quadrupole_coupling_size_MHz": 3.8, "highest_NQR_line_MHz": 0.787}, "Sc3": {"Vzz_1e21_V_per_m2": 1.39, "asymmetry": 0.13, "isotope": "45Sc", "quadrupole_coupling_size_MHz": 7.4, "highest_NQR_line_MHz": 1.58}, "Sc4": {"Vzz_1e21_V_per_m2": -1.17, "asymmetry": 0.12, "isotope": "45Sc", "quadrupole_coupling_size_MHz": 6.22, "highest_NQR_line_MHz": 1.33}, "As": {"Vzz_1e21_V_per_m2": 9.57, "asymmetry": 0.69, "Vzz_axis": "along c", "isotope": "75As", "quadrupole_coupling_size_MHz": 72.0, "highest_NQR_line_MHz": 38.7}, "S1": {"Vzz_1e21_V_per_m2": -1.17, "asymmetry": 0.08, "isotope": "33S", "quadrupole_coupling_size_MHz": 1.96, "highest_NQR_line_MHz": 0.981}, "S2": {"Vzz_1e21_V_per_m2": -0.69, "asymmetry": 0.71, "isotope": "33S", "quadrupole_coupling_size_MHz": 1.16, "highest_NQR_line_MHz": 0.624}}}, "ground_state": {"method": "r²SCAN", "program": "dft", "energy_above_hull_meV_per_atom": 13, "magnetic_order": "none"}, "notes_on_the_results": {"notes": ["By Löwdin's projections, As's p orbital along the axis of Vzz holds 1.35 electrons, and the two across it 1.40 each on average. These counts move charge from anions to cations, so they compare only between sites with like neighbours, and to about 0.03 electron. In our tests an imbalance of under 0.2 electron followed the gradient poorly.", "At Sc1, Sc2, Sc3, Sc4, S1 and S2, a coarser mesh of k-points may change the gradient by up to a quarter, or by 0.04 × 10²¹ V/m² where it is small."]}, "run_times": {"this_property": ["r²SCAN single point with electric field gradients, 2 runs (22 atoms): 21 s (216 k-points) and 34 s (576 k-points) on 16 vCPUs (AMD EPYC).", "r²SCAN single point (22 atoms, 216 k-points): 34 s on 16 vCPUs (AMD EPYC).", "Together these used 24 vCPU-minutes."]}}